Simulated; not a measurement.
{"material": "amorphous Ge₂₆Si₂₃Te₅₁", "nominal_atomic_percent": {"Ge": 26.0, "Si": 23.0, "Te": 51.0}, "how_its_cells_were_made": "A learned potential (a NEP) cooled 6 melts of about 100 atoms (starting temperature 1200 K) at 0.7 K/ps, under 0.3 GPa, and another, PET-MAD, annealed them. VASP, in r²SCAN+rVV10 without spin, then relaxed each glass's atoms and volume at 0 K. The melts were cooled under a load, which was chosen to bring six trial glasses near their measured densities. So fast a quench leaves more disorder than a real glass has, and the composition may really crystallise or unmix.", "cell": "Number 3 of 6. One cell's values scatter about the glass's.", "atoms_in_the_cell": {"Ge": 26, "Si": 23, "Te": 51}, "structure": {"method": "A learned potential's quench, last relaxed in r²SCAN+rVV10 by our DFT code.", "cubic_cell_side_angstrom": 14.599, "positions_angstrom": {"Ge": [[8.58, 9.16, 13.6], [5.85, 14.13, 1.62], [5.17, 10.82, 4.0], [10.9, 6.36, 12.17], [7.49, 8.18, 6.15], [4.96, 5.01, 4.11], [8.66, 4.58, 0.78], [14.18, 5.85, 1.96], [4.1, 10.48, 6.21], [7.26, 6.27, 11.36], [11.73, 8.42, 4.87], [5.14, 8.33, 6.85], [10.13, 4.71, 5.94], [2.88, 1.86, 10.95], [3.04, 2.4, 7.11], [6.26, 0.58, 7.37], [5.55, 14.03, 5.23], [12.35, 13.19, 8.61], [4.39, 11.14, 0.12], [3.7, 13.16, 13.05], [6.46, 5.86, 0.8], [13.48, 3.66, 11.01], [6.42, 4.49, 6.16], [13.01, 13.09, 14.55], [9.55, 0.47, 1.05], [5.93, 2.51, 13.63]], "Si": [[12.2, 9.1, 14.1], [3.73, 11.8, 8.22], [12.82, 9.93, 6.52], [1.05, 14.15, 7.72], [12.93, 1.14, 2.43], [13.0, 7.06, 8.22], [8.6, 0.67, 8.08], [1.0, 2.67, 3.57], [2.77, 0.73, 8.79], [6.05, 6.9, 2.94], [0.94, 11.96, 10.73], [1.38, 11.94, 8.45], [0.1, 6.52, 12.74], [14.1, 9.26, 0.85], [4.66, 13.93, 8.73], [2.55, 1.55, 4.93], [7.56, 11.19, 4.27], [0.43, 10.0, 7.39], [1.24, 3.59, 10.27], [8.04, 7.73, 3.82], [5.34, 2.87, 7.66], [4.32, 10.36, 10.0], [10.11, 0.97, 11.15]], "Te": [[10.45, 7.4, 0.21], [12.42, 1.39, 11.92], [2.42, 10.11, 11.7], [13.58, 0.87, 8.35], [10.19, 0.89, 6.17], [1.79, 9.76, 5.28], [5.63, 13.84, 11.15], [12.24, 12.35, 6.14], [3.99, 0.74, 14.52], [8.14, 10.67, 6.7], [13.0, 6.23, 5.86], [1.34, 14.0, 12.14], [4.42, 8.78, 2.5], [12.99, 11.77, 10.74], [0.65, 1.34, 1.43], [6.86, 12.11, 0.13], [1.05, 3.96, 7.75], [8.23, 6.05, 7.55], [8.8, 2.63, 9.75], [1.61, 13.83, 5.27], [9.79, 13.46, 9.56], [11.32, 8.94, 8.33], [0.73, 7.92, 8.83], [3.91, 6.13, 6.32], [11.01, 11.27, 14.05], [12.14, 13.36, 2.55], [9.76, 5.92, 3.53], [4.41, 4.36, 0.34], [0.55, 11.44, 0.38], [11.25, 2.51, 1.15], [5.03, 3.51, 10.07], [6.51, 11.18, 10.92], [4.99, 8.0, 9.44], [13.95, 8.32, 3.2], [8.92, 9.81, 2.66], [8.9, 4.39, 12.66], [1.69, 5.06, 3.41], [2.09, 5.72, 11.44], [11.84, 5.1, 9.45], [9.13, 8.27, 11.04], [8.97, 14.44, 13.02], [8.43, 2.68, 4.99], [13.31, 2.4, 4.6], [4.81, 1.56, 3.8], [1.21, 7.42, 0.27], [6.21, 7.67, 13.51], [13.25, 4.6, 13.46], [13.22, 8.41, 11.82], [3.8, 12.53, 2.54], [7.43, 2.23, 1.35], [7.87, 13.65, 3.89]]}}, "density": {"method": "The volume that VASP's r²SCAN+rVV10 gave after the learned potential's quench.", "known_error": "It was about 4% under the measured density in 32 chalcogenide glasses and films.", "g_per_cm3": 4.83}, "thermal_conductivity": {"method": "Calculated by the harmonic theory of Allen and Feldman, in r²SCAN+rVV10 without spin, by our plane-wave PAW DFT code. That relaxed the cell's atoms again at its volume, to 0.003 eV/Å, and found its force constants by perturbation theory, at 300 eV and Γ. They were interpolated to 4×4×4 wavevectors. The long-ranged forces of the Born charges are left out in this cell, where the filled and empty levels at that k-point, which may be a defect's, lie within 0.5 eV, and the levels there are smeared by 0.05 eV. A mode's diffusivity sums its couplings to the others by the heat flux, and we gave that sum's delta function a Gaussian's standard deviation of 0.37 meV, which is four spacings of the lower half of the modes. The modes have Bose–Einstein statistics, and the structure is frozen at every temperature. Anharmonicity, the long free paths of sound waves, any electrons' heat and a film's interfaces are left out.", "known_error": "It usually reads low, and it failed its check on changes. For about 35 chalcogenide glasses and films at room temperature, it gave a median of about 0.75 of the measured value, and 0.6 to 1.15 for eight in ten. Most bulk selenides read about 0.7, as did Ge₂Sb₂Te₅, the best-measured film, while one laboratory's films and two Te-rich glasses mostly read high. It followed the changes among bulk Ge–Ga–Se glasses, but among like tellurides it did worse than assuming none. Other temperatures are unchecked, and many such glasses soften or crystallise below 600 K.", "at_300_k_w_per_m_k": 0.137, "along_x_y_and_z_at_300_k_w_per_m_k": [0.121, 0.145, 0.146], "by_temperature_w_per_m_k": {"100 K": 0.127, "150 K": 0.133, "200 K": 0.135, "250 K": 0.137, "300 K": 0.137, "400 K": 0.138, "500 K": 0.139, "600 K": 0.139}}, "run_times": ["r²SCAN+rVV10 relaxation, perturbation theory and Allen–Feldman sums in our DFT code (100 atoms): 837 s on 16 vCPUs (AMD EPYC)."]}